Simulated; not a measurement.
{"material": "Fm-3m Co₂FeAl(110) on Fm-3m Pd(110)", "family": "joints between two conductors", "design": {"substrate": "Pd", "film": "Co2FeAl", "fit": 1}, "method": "One abrupt interface between two stoichiometric slabs in vacuum, at 0 K, with the film strained to the substrate. Indices are on the axes of each space group's standard setting. Each crystal was relaxed beforehand in r²SCAN+rVV10 in VASP. The learned potential PET-MAD ranked its faces and endings, and with D3 chose the arrangement, and but for magnetic metals and some other magnets set the film's thinning and inner displacements and each slab's far face, which DFT holds as they are. r²SCAN+rVV10 in our DFT code (PAW, 480 eV, dipole correction) relaxed up to 6 Å on each side of the interface, and the same atoms of each slab alone, for up to three pairs of endings. The values are those of the pair with the highest work of separation less the cost of its two cuts, which is the potential's less what the bare slabs gain in DFT.", "check_against_measurements": {"summary": "The works were compared with published values for 30 pairs. The 6 pairs of solid elements, whose values rest on estimated surface energies, were 0.27 J/m² off (root mean square), but the 24 of a metal on a carbide, nitride or boride, mostly measured as liquid drops and then raised by 28% (the median by which the solid metals' calculated surface energies exceed their liquids' measured surface tensions), were 1.3 J/m² too high on average, and their differences hardly beat predicting none (1.15 against 1.26 J/m²). The work functions of 41 faces, nearly all of elements, were 0.31 eV off, and 0.11 eV too low on average. Works between other compounds, and the distance, are unchecked. About a fifth of the library was added after this comparison: most of its magnets, ordered alloys and semimetals, every crystal of over 24 atoms, and those with Pr, Nd or a noble gas.", "properties": {"work of separation": {"bar": "missed, with an error in a change of 1.18 J/m², against a bar of 0.45 and 1.44 for predicting no change", "least_change_taken_as_resolved": "1.45 J/m²"}, "contact potential": {"bar": "missed, with an error in a change of 0.41 eV, against a bar of 0.30 and 0.82 for predicting no change", "least_change_taken_as_resolved": "0.45 eV"}}}, "warnings": ["Nothing tests how far the two crystals would react in time, or whether this interface could be grown. Other faces, endings or oxygen contents can give very different values."], "substrate": {"formula": "Pd", "space_group": "Fm-3m", "lattice_lengths_A": [3.897, 3.897, 3.897], "face": "(110)", "cells_in_the_ending": 1, "outer_planes_before_relaxing": "Pd, Pd at 1.4 Å, Pd at 2.8 Å", "bare_work_function_eV": 4.86}, "film": {"formula": "Co2FeAl", "space_group": "Fm-3m", "lattice_lengths_A": [5.644, 5.644, 5.644], "face": "(110)", "cells_in_the_ending": 1, "outer_planes_before_relaxing": "Co₂FeAl, Co₂FeAl at 2.0 Å", "on_the_relaxed_bare_face": "each element's outermost atom lies at a depth of 0.0 Å for Al, 0.1 Å for Co and 0.2 Å for Fe", "note": "The lattice lengths are the unstrained crystal's, and the bare levels the strained film's.", "bare_work_function_eV": 4.86}, "fit": "1 cell of Co₂FeAl(110) on 2 of Pd(110), with [1-10] along [001], in 21.5 Å² and 42 atoms; the film is strained by −2.3% and −2.3% in the plane and +2.6% along its normal", "values": {"work_of_separation_J_per_m2": 4.45, "shortest_distance_across_A": 2.45, "contact_potential_eV": 0.0}, "standard_errors": {}, "definitions": {"work_of_separation_J_per_m2": "The energy to part the interface into two relaxed slabs, with the film still strained.", "shortest_distance_across_A": "The shortest distance between an atom of the substrate and one of the film.", "contact_potential_eV": "The film's work function less the substrate's, on the bare faces that join."}, "search": ["the learned potential PET-MAD, with D3's dispersion, relaxed 32 placings, and has a work of separation of 4.33 J/m² for this one", "Co₂FeAl ends, before relaxing and in one cell of its face, in Co₂FeAl, Co₂FeAl at 2.0 Å", "the potential has no spin, and was given Ni in place of Co and Cr in place of Fe", "in the search, ferromagnetic Co₂FeAl kept its bulk's structure throughout"], "other_endings": [], "bonding": "shortest distance across 2.45 Å (Al–Pd, the film's atom first); contacts within 1.17 times their covalent radii and 0.7 Å of both atoms' shortest: Al–Pd 9.3 per nm² at 2.45 Å, Fe–Pd 9.3 per nm² at 2.50 Å, Co–Pd 18.6 per nm² at 2.72 Å", "structure": {"cell_A": [[0.0, 3.897, 0.0], [-5.512, 0.0, 0.0], [0.0, 0.0, 38.4]], "symbols": "Pd Pd Pd Pd Pd Pd Pd Pd Pd Pd Pd Pd Pd Pd Pd Pd Pd Pd Co Co Fe Al Co Co Fe Al Co Co Fe Al Co Co Fe Al Co Co Fe Al Co Co Fe Al", "substrate_atoms": 18, "positions_from_the_learned_potential_A": [[-2.75, 3.9, 7.66], [-1.37, 1.95, 8.93], [-2.75, 0.0, 10.34], [-1.38, 1.95, 11.71], [-2.76, 0.0, 13.06], [-1.37, 1.95, 14.44], [-2.75, 3.9, 15.8], [-1.37, 1.95, 17.21], [-2.76, 3.89, 18.53], [-5.5, 3.9, 7.66], [-4.13, 1.95, 8.93], [-5.51, 0.0, 10.34], [-4.13, 1.95, 11.71], [0.0, 0.0, 13.06], [-4.13, 1.95, 14.44], [-5.5, 3.9, 15.8], [-4.13, 1.95, 17.2], [-5.5, 3.89, 18.53], [-5.51, 3.89, 30.74], [-2.75, 3.89, 30.74], [-1.38, 1.94, 30.74], [-4.13, 1.94, 30.74], [-2.75, 1.94, 28.7], [-5.51, 1.94, 28.7], [-4.13, 3.89, 28.7], [-1.38, 3.89, 28.7], [-5.51, 3.89, 26.65], [-2.75, 3.89, 26.65], [-1.38, 1.94, 26.65], [-4.13, 1.94, 26.65], [-2.75, 1.94, 24.6], [-5.51, 1.94, 24.6], [-4.13, 3.89, 24.6], [-1.38, 3.89, 24.6], [-5.51, 3.89, 22.56], [-2.75, 3.89, 22.56], [-1.38, 1.94, 22.56], [-4.13, 1.94, 22.56], [-2.75, 1.94, 20.51], [-5.51, 1.94, 20.51], [-4.13, 3.89, 20.51], [-1.38, 3.89, 20.51]], "relaxed_positions_A": [[-2.75, 3.9, 7.66], [-1.37, 1.95, 8.93], [-2.75, 0.0, 10.34], [-1.38, 1.95, 11.71], [-2.76, 0.0, 13.06], [-1.38, 1.95, 14.46], [-2.75, 3.9, 15.82], [-1.38, 1.95, 17.23], [-2.76, 3.9, 18.55], [-5.5, 3.9, 7.66], [-4.13, 1.95, 8.93], [-5.51, 0.0, 10.34], [-4.13, 1.95, 11.71], [0.0, 0.0, 13.06], [-4.13, 1.95, 14.46], [-5.51, 3.9, 15.82], [-4.13, 1.95, 17.24], [-5.51, 3.9, 18.55], [-5.51, 3.9, 30.67], [-2.75, 3.9, 30.67], [-1.38, 1.95, 30.67], [-4.13, 1.95, 30.67], [-2.75, 1.95, 28.63], [-5.51, 1.95, 28.63], [-4.13, 3.9, 28.63], [-1.38, 3.9, 28.63], [-5.51, 3.9, 26.58], [-2.75, 3.9, 26.58], [-1.38, 1.95, 26.58], [-4.13, 1.95, 26.58], [-2.76, 1.95, 24.55], [-5.51, 1.95, 24.55], [-4.13, 3.9, 24.57], [-1.38, 3.9, 24.58], [-5.51, 3.9, 22.57], [-2.75, 3.9, 22.57], [-1.38, 1.95, 22.49], [-4.13, 1.95, 22.52], [-2.78, 1.95, 20.45], [-5.48, 1.95, 20.45], [-4.13, 3.9, 20.64], [-1.38, 3.9, 20.57]], "largest_force_eV_per_A": 0.029}, "run_times": ["structure search with the learned potential PET-MAD and D3 (42 atoms): 71 s on 16 vCPUs (AMD EPYC).", "r²SCAN+rVV10 relaxation of a slab in our DFT code, 3 runs (18 to 42 atoms): 39 to 576 s each on 16 vCPUs (Intel Xeon).", "r²SCAN+rVV10 single point of a slab in our DFT code, 3 runs (18 to 42 atoms): 42 to 364 s each on 16 vCPUs (Intel Xeon)."]}